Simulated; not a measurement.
{"formula": "Sr4P2O", "space_group": "I4/mmm", "property": "surface energy and band edges", "of": {"face": "(1 0 1)", "termination": "half a plane of SrO, with Sr at 0.80 Å beneath it as cut"}, "method": {"name": "r²SCAN+rVV10 on a slab, with HSE06 for the band edges that are marked so", "program": "dft", "known_error": "In our tests on ten faces, ionisation energies were on average 0.4 eV off in HSE06 and 0.8 in r²SCAN, and up to 1.1 and 1.7 too low (MgO), and seven faces' affinities 0.3 and 0.4 eV off on average, and up to 0.9 and 1.2; the surface energy is untested."}, "notes": ["The band edges are the crystal's own, and leave out the face's states in the gap.", "The cut leaves half of one plane on each side, and a face that ends in a whole plane can have very different values.", "The cut breaks 15.1 Sr–P (3.22 to 3.44 Å) and 5.0 Sr–O (2.39 to 2.79 Å) bonds per nm², for the two new faces together.", "The slab is bare and stoichiometric. A learned potential (PET-OMat) chose its cut and starting positions, from which r²SCAN+rVV10 relaxed it, with its middle held. A reconstruction may have been missed.", "The remaining notes are on the crystal's structure and ground state.", "The gap in r²SCAN+rVV10 is typically 20 to 30% too narrow, by our tests."], "caution": "Some of these results are doubtful; see the notes after them.", "values": {"surface_energy_J_per_m2": 0.76, "ionisation_energy_eV": 2.54, "electron_affinity_eV": 1.02, "ionisation_energy_hse06_eV": 2.69, "electron_affinity_hse06_eV": 0.77, "gap_at_face_eV": 1.14, "empty_surface_states_below_conduction_bottom_eV": 0.38, "tensile_surface_stress_averaged_over_directions_N_per_m": 0.4, "outer_atoms_move_out_from_slab_middle_A": {"Sr": 0.02, "O": -0.08}}, "structure": {"cell": {"a": 4.785, "c": 15.935}, "sites": [["Sr", "4c", 0, 0.5, 0], ["Sr", "4e", 0, 0, 0.1748], ["P", "4e", 0, 0, 0.3647], ["O", "2a", 0, 0, 0]], "relaxed_in": "r²SCAN+rVV10", "starting_structure": "a calculated one from the Materials Project", "slab": {"atoms": 70, "thickness_A": 22.9, "surface_cell": {"a": 4.79, "b": 16.64, "gamma": 90.0}}}, "ground_state": {"method": "r²SCAN+rVV10", "program": "dft", "energy_above_hull_meV_per_atom": 0, "magnetic_order": "none"}, "notes_on_the_results": {"notes": ["The lowest of the face's empty states lies only 1.40 eV under the vacuum level, and so may reach well outside the face.", "Another cut of this face gives 0.75 J/m², as the mean of its two sides."]}, "run_times": {"this_property": ["The learned potential PET-OMat, first guess at the structure, which DFT may not use (7 atoms): 9 s on 4 vCPUs (AMD EPYC).", "The learned potential PET-OMat, screening and relaxations of candidate slabs, 3 runs (at most 128 atoms): from 22 s (1 face) to 5.0 min (14 faces) on 16 vCPUs, summing to 6.2 min.", "r²SCAN+rVV10 single point, 7 runs (cell with vacuum): from 11 s (42 atoms, 3 k-points) to 51 s (70 atoms, 10 k-points) on 16 vCPUs (AMD EPYC), summing to 3.1 min.", "r²SCAN+rVV10 single point, 10 runs: from 7 s (7 atoms, 72 k-points) to 53 s (28 atoms, 9 k-points, cell with vacuum) on 4 vCPUs (AMD EPYC), summing to 3.3 min.", "r²SCAN+rVV10 relaxation in a fixed cell, 7 runs (cell with vacuum): from 10 s (21 atoms, 16 k-points, 2 steps) to 47 s (42 atoms, 9 k-points, 6 steps) on 16 vCPUs (AMD EPYC), summing to 3.7 min.", "r²SCAN+rVV10 relaxation in a fixed cell (14 atoms, 16 k-points, cell with vacuum, 5 steps): 22 s on 4 vCPUs (AMD EPYC).", "r²SCAN+rVV10 single point with band energies, 4 runs (cell with vacuum): from 14 s (21 atoms, 25 k-points, bands at 17 k-points) to 2.1 min (70 atoms, 10 k-points, bands at 18 k-points) on 16 vCPUs (AMD EPYC), summing to 4.8 min.", "r²SCAN+rVV10 single point with band energies (7 atoms, 75 k-points, bands at 1 k-point): 6 s on 4 vCPUs (AMD EPYC).", "HSE06 single point with band energies (7 atoms, 75 k-points, bands at 1 k-point): 11 s on 16 vCPUs (AMD EPYC).", "HSE06 single point, 4 runs (cell with vacuum): from 41 s (14 atoms, 9 k-points) to 8.9 min (42 atoms, 3 k-points) on 16 vCPUs (AMD EPYC), summing to 21 min.", "Together these used 11 vCPU-hours.", "These runs were for 4 cuts of its faces together."]}}